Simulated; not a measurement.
{"formula": "NiAl", "space_group": "Pm-3m", "property": "relaxed structure and ground state", "method": {"name": "optB88-vdW", "program": "VASP 6.6.1", "in_general": "The crystal is relaxed with density functional theory in VASP, a plane-wave PAW code, using optB88-vdW, a nonlocal van der Waals functional, with spin. DFT starts from a learned potential's guess (PET-MAD or PET-OMat) where that lies near the starting structure, and from the starting structure too where the guess goes far. A few collinear magnetic orders are tried wherever a moment survives, and the relaxation keeps the starting symmetry unless such an order lowers it. All this is at 0 K, for perfectly ordered crystals, without zero-point energy, spin–orbit coupling or a Hubbard U. VASP gives the energies, forces and stresses, and our own optimiser moves the atoms and the cell, with the stress corrected for the finite cutoff."}, "values": {"volume_Å3_per_atom": 12.03, "density_g_per_cm3": 5.91, "formation_energy_eV_per_atom": -0.66, "band_gap_eV": 0.0, "magnetic_order": "none"}, "structure": {"cell": {"a": 2.887}, "sites": [["Ni", "1a", 0, 0, 0], ["Al", "1b", 0.5, 0.5, 0.5]], "relaxed_in": "optB88-vdW", "starting_structure": "a measured one from the Crystallography Open Database", "before_relaxation": {"space_group": "Pm-3m", "cell": {"a": 2.881}, "sites": [["Ni", "1a", 0, 0, 0], ["Al", "1b", 0.5, 0.5, 0.5]]}}, "measured": ["Measured at an unlisted temperature: a = 2.881 Å (Wyckoff, Crystal Structures, volume 1, 1963; COD 9008802). The relaxed volume is 0.6% larger."], "notes_on_the_results": {"notes": ["Relaxed NiAl: space group Pm-3m, 2 atoms in the primitive cell, 12.03 Å³ per atom, 5.91 g/cm³", "Neighbours: Ni has 8 Al at 2.50 Å and 6 Ni at 2.89 Å. Al has 8 Ni at 2.50 Å and 6 Al at 2.89 Å.", "Formation energy: −0.660 eV per atom, from ferromagnetic fcc Ni (space group Fm-3m) and fcc Al (space group Fm-3m).", "Magnetism: no moments. No lower state came from starting with parallel spins.", "Band gap (optB88-vdW): none, so it is a metal. The density of states at the Fermi level, averaged over about 0.1 eV, is 0.40 per eV per atom."]}, "run_times": {"this_calculation": ["VASP, optB88-vdW single point, 4 runs (2 atoms, light settings): from 11 s (1,458 k-points) to 20 s (1,458 k-points, spin-polarised) on 16 vCPUs (AMD EPYC), summing to 60 s.", "The learned potential PET-OMat, finite-difference Hessian to precondition DFT's relaxation, 2 runs (2 atoms): 9 to 10 s each on 4 vCPUs (Intel Xeon).", "VASP, optB88-vdW relaxation, 2 runs (2 atoms, 3 steps): 39 s (2,048 k-points) and 48 s (4,394 k-points) on 16 vCPUs.", "VASP, optB88-vdW single point with band energies (2 atoms, 2,048 k-points, bands at 176 k-points): 21 s on 16 vCPUs (AMD EPYC).", "Together these used 46 vCPU-minutes."]}}